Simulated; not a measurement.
{"formula": "SrNiP2", "space_group": "Cmcm", "property": "optical response and colour of a metal", "method": {"name": "r²SCAN", "program": "dft", "known_error": "In our tests on 21 metals, its reflectance near 633 nm missed the measured one by 4 percentage points in the median, but by 19 to 28 in copper, TiN and AuAl₂, and in an earlier test by 38 in VN."}, "notes": ["The spectrum is that of independent particles, without local fields or spin–orbit coupling. The free electrons' damping isn't calculated, but taken as 0.1 eV. The transitions between bands are smeared by 0.1 eV, and their lifetimes, which would smooth peaks and dips, are left out.", "A reflectance is a flat surface's at normal incidence, and the colour is that of its mirror reflection in daylight. They and ε are means over polarisations. The film is free-standing and has that mean ε, and the sunlight is AM1.5G. The sphere is far smaller than the wavelength, and a value for a range is a mean over photon energy.", "The lowest plasmon is taken as the first energy at which ε₁ rises through zero with an ε₂ under 2, or under 5 if that zero is sharp. The strongest peak of energy loss can lie far higher. Over 8 eV ε₁ often grazes zero, so the plasmon can be many eV wide, and another zero could have counted. Its energy hasn't been tested against measurement."], "values": {"unscreened_plasma_energy_of_free_electrons_eV": 3.95, "least_unscreened_plasma_energy_over_polarisations_eV": 2.29, "polarisation_of_plasmon_and_onset": "along c", "lowest_plasmon_eV": 15.89, "interband_onset_eV": null, "reflectance_percent": {"450 nm": 37, "550 nm": 43, "633 nm": 50, "650 nm": 51}, "permittivity_at_633_nm": {"ε1": -0.33, "ε2": 11}, "interband_ε2": {"0.5 eV": 75, "0.75 eV": 39, "1 eV": 20, "1.25 eV": 14, "1.5 eV": 12, "2 eV": 11, "3 eV": 8.1, "5 eV": 8.5}, "plasmonic_quality_−ε1/ε2_at_633_nm": 0.03, "colour_CIELAB": {"L*": 72, "a*": 2, "b*": 8, "C*": 9}, "sunlight_absorbed_by_an_opaque_piece_percent": 45, "daylight_through_a_10_nm_film_percent": 40, "width_of_hyperbolic_range_eV": 0.0, "absorption_of_a_small_sphere_in_water_um2_per_um3": {"400 to 700 nm": 22, "700 to 1350 nm": 7.2}, "mean_interband_ε2_from_800_to_2500_nm": 28}, "structure": {"cell": {"a": 4.302, "b": 15.73, "c": 4.144}, "sites": [["Sr", "4c", 0, 0.1047, 0.25], ["Ni", "4c", 0, 0.3127, 0.25], ["P", "4c", 0, 0.4605, 0.25], ["P", "4c", 0, 0.7503, 0.25]], "relaxed_in": "r²SCAN", "starting_structure": "a calculated one from the Alexandria database"}, "ground_state": {"method": "r²SCAN", "program": "dft", "energy_above_hull_meV_per_atom": 55, "magnetic_order": "none"}, "notes_on_the_results": {"notes": ["The free electrons' plasma energy is 3.95 eV (3.9 along a, 2.3 along b and 5.1 along c). The plasmon is given for light polarised along c, where the crystal conducts best. That polarisation's ε₁ first rises through zero at 3.14 eV, but with an ε₂ of 8.6 that is too damped to count as a plasmon. The lowest zero that is sharp, or has little loss, is the plasmon at 15.89 eV.", "For light polarised along c, the ε₂ of the transitions between bands is already over 1 at 0.3 eV, the lowest energy that is looked at, so no onset is given. A clear window, in which it stays under 1 just above the plasmon, is looked for only where the plasmon lies under 5 eV.", "At 633 nm, by axis, ε is −2.2 + 5.8i along a, 9.3 + 15i along b and −8.1 + 13i along c. Depending on the polarisation, it reflects 44% along a, 43% along b and 62% along c, a contrast of 19 points.", "The absorption of a small sphere of it in water has no strong, clear peak between 0.5 and 5 eV, but rises to 51 μm² per μm³ by 5 eV. The sphere's plasmon needs ε₁ near −3.5 and a small ε₂.", "From 4.82 eV to 7.30 eV, ε₁ is negative for one polarisation and positive for another, and that is the widest of several such stretches. But to count as hyperbolic it has to be larger in size than ε₂ in both, and no such range is 0.05 eV wide. Within that stretch it comes nearest at 5.29 eV, where ε is 0.12 + 7.7i along a, 1.3 + 7.2i along b and −1.7 + 9.1i along c."]}, "run_times": {"this_property": ["r²SCAN single point with independent-particle optics (8 atoms, 448 k-points, 224-point k-mesh for the optics, 101 bands, k·p interpolation between the k-points): 82 s on 4 vCPUs (AMD EPYC)."]}}